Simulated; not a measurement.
{"material": "rutile TiO₂ with 1 Ge for Ti in 8 formula units, as a (101) film clamped to the lattice of IrO₂", "wanted": "its permittivity, soft modes and gap, as a capacitor's dielectric", "series": ["rutile TiO₂ with 1 M for Ti in 8 formula units, as a (101) film clamped to the lattice of IrO₂: M changes", "rutile TiO₂ with 1 Ge for Ti in 8 formula units, as a (hkl) film clamped to the lattice of IrO₂: the film's plane changes", "rutile TiO₂ with 1 Ge for Ti in 8 formula units, as a (101) film clamped to the lattice of an electrode: the electrode changes"], "method": "Plane-wave PAW DFT in VASP 6.6.1 (a patched build, r10), at 0 K and without spin, in a neutral periodic cell, Ti₇GeO₁₆. It has a cutoff of 600 eV, mostly the GW potentials, a correction for Pulay stress, and 16 k-points, moved a quarter of a step off Γ. The learned potential PET-MAD searched for distortions from 33 shaken starts, and PBEsol relaxed its lowest 3 minima and went on from the lowest. Each functional relaxed the atoms and the lattice itself, and went on downhill wherever a vibration at Γ was unstable, alone or with a strain, whose stiffness was taken from the learned potential. So only distortions with this cell's period were tried. The film is a bulk cell with no surfaces, which can stretch and shear out of its plane. Its strain is counted from the stress-free cell's lattice in the same functional, with the shear that its dopants' order gives it, and is positive in tension. The electrode gives only its lattice, which is relaxed in that functional without spin. The misfit is between the two crystals' lattices, each averaged to its ideal phase's symmetry. Force constants are by central differences: along all 69 directions in PBEsol, and along the soft and polar ones (12 in r²SCAN+rVV10 and 14 in the LDA) in the others, with PBEsol's between the rest. Optical permittivities and Born charges are by perturbation theory, which VASP doesn't have for meta-GGAs. So each permittivity that is labelled r²SCAN+rVV10 has that functional's structure and forces, but PBEsol's optical part and Born charges on that structure. For fields of 1 MV/cm, the atoms are relaxed at fixed strain under the field's forces on their zero-field Born charges, with the symmetry that the field leaves. Gaps are on a finer mesh through Γ. A hybrid's is for the r²SCAN+rVV10 structure, as PBEsol's gap there plus the hybrid's change from it on a coarse mesh. The dielectric-dependent hybrid is PBE0 with its share of exact exchange set to 1 over PBEsol's mean optical permittivity there. In r²SCAN+rVV10 the force on an atom of Ge has a numerical ripple as it crosses the real-space grid. That was measured by sliding the whole crystal rigidly, at one k-point, and taken off the force constants, though some of it remains in the structure and in the values in a field. ", "definitions": "Permittivities are relative and at fixed strain, for one domain with classical ions at 0 K, and have no part from moving walls, hopping defects or carriers. a, b and c are the conventional axes of the ideal rutile structure, as this cell deforms them. Where it shears them, values along a, b and c are along the three perpendicular directions that lie nearest to them. A mean is a third of the trace. A numerical range is for every force constant being 0.1 eV/Å² stiffer or softer, and a permittivity is given as over a value where a direction that carries a dipole is too flat to resolve. The permittivity between two fields is the change in electric displacement over the change in field, each applied to the relaxed cell. An axis's soft mode is the lowest transverse vibration that gives at least a tenth of the ions' permittivity along it, or else the one that gives most. Where several give about a tenth, a slight change in the forces can change which that is. Even with no strain, a film's plane can split equal vibrations, and so their share. A negative frequency is an imaginary one. A polar distortion is one that allows a polarisation which the ions on their ideal sites wouldn't, and may be only a dopant's off-centring. Shifts are from the nearest ideal sites, less the anions' mean shift. Their polarisation has no part from the electrons, and includes that of the atoms that move around a dopant or vacancy, which isn't ferroelectricity. Space groups hold within 0.012 Å, and coordinations are Hoppe's effective ones. A cell's framework is the bonds of the cations on Ti's sites, up to 1.3 times each one's mean length. The cell counts as its phase while it keeps most of the ideal framework's bonds, gains few others, and keeps roughly its shape, so it may be tilted, distorted, or rebuilt around a dopant.", "known_errors": ["Against measurements, where the first method is judged by marks that were set beforehand. In these checks alone, a cell with any polar distortion counts as having a 1/ε of 0, since none of the measured crystals is ferroelectric.", "1/ε of rutile, anatase, SnO₂ and GeO₂ at room temperature, in r²SCAN+rVV10, PBEsol and the LDA: 7 values are off by a mean 27%, 31% and 21%, or with signs −23%, −31% and −19% (mark 20%). That misses.", "1/ε of rutile, titanates and BaZrO₃ under 50 K, in r²SCAN+rVV10, PBEsol and the LDA: 6 values are off by a mean 32%, 49% and 31%, or with signs −27%, −49% and −2.7% (mark 20%). That misses.", "1/ε between undoped oxides or their axes, in r²SCAN+rVV10, PBEsol and the LDA: 20 changes are off by 23%, 24% and 26% of their mean size (mark 50%); the sign is right in 20, 20 and 20 of 20 (mark 80%). That passes. Scored again afterwards, with each polar cell's own permittivity: 20 changes are off by 24%, 26% and 26% of their mean size; the sign is right in 20, 19 and 20 of 20.", "1/ε with doping or alloying, in rutile, perovskites and MgO, where Al in rutile has only a sign, in r²SCAN+rVV10, PBEsol and the LDA: 7 changes are off by 132%, 122% and 136% of their mean size (mark 50%); the sign is right in 8, 5 and 7 of 10 (mark 80%). That misses. Scored again afterwards, with each polar cell's own permittivity: 7 changes are off by 62%, 72% and 63% of their mean size; the sign is right in 8, 6 and 7 of 10.", "Anatase's soft mode under strain, with no measurement on strained rutile, in r²SCAN+rVV10, PBEsol and the LDA: 3 changes are off by 113%, 121% and 62% of their mean size (mark 50%); the sign is right in 3, 3 and 3 of 3 (mark 100%). That misses.", "SrTiO₃'s permittivity between ±1 MV/cm at room temperature, from a fit that is probably extrapolated, and which of two directions in rutile a field lowers more, in r²SCAN+rVV10, PBEsol and the LDA: 1 value is off by 39%, 54% and 17%, or with signs 39%, 54% and 17% (mark 30%); the sign is right in 1, 1 and 1 of 1 (mark 100%). That misses.", "Undoped oxides' soft modes at room temperature, in r²SCAN+rVV10, PBEsol and the LDA: 11 values are off by a mean 17%, 27% and 15%, or with signs −14%, −27% and −9% (mark 15%). That misses.", "Lattice constants from rutile to RuO₂, IrO₂ and SnO₂, in r²SCAN+rVV10, PBEsol and the LDA: 6 changes are off by 10%, 17% and 16% of their mean size (mark 20%); the sign is right in 6, 6 and 6 of 6 (mark 100%). That passes.", "Undoped oxides' lattice constants at room temperature, in r²SCAN+rVV10, PBEsol and the LDA: 12 values are off by a mean 0.2%, 0.3% and 1.2%, or with signs −0.2%, −0.3% and −1.2% (mark 0.5%). That passes.", "Undoped oxides' optical permittivity, which for the first method is PBEsol's on its structure, in r²SCAN+rVV10, PBEsol and the LDA: 7 values are off by a mean 15%, 16% and 15%, or with signs 15%, 16% and 15% (mark 10%). That misses.", "Undoped oxides' gaps, mostly optical ones, in HSE06, the dielectric-dependent hybrid, r²SCAN+rVV10, PBEsol and the LDA: 18 values are off by a mean 8%, 6%, 29%, 42% and 40%, or with signs −2.6%, 3.0%, −29%, −42% and −40% (mark 10%); 11 changes are off by 38%, 20%, 38%, 48% and 43% of their mean size (mark 50%); the sign is right in 10, 11, 10, 9 and 10 of 11 (mark 80%). That passes.", "Undoped rutile TiO₂ is much too soft here. Its permittivity in r²SCAN+rVV10 is about 270 along a and 440 along c, against a measured 90 and 167 at room temperature, and 115 and 251 at 4 K (Samara and Peercy). So it probably turns polar too readily with strain or dopants. In PBEsol even the stress-free crystal distorts, by its vibration at (½, ½, ¼), which the real one doesn't.", "A ferroelectric cell's permittivity is that of one frozen domain. So a dopant or strain that makes it more polar can lower it here, and yet raise it at room temperature, by bringing the Curie point nearer. No such permittivity has a check against measurements.", "A finer k-mesh moved a soft mode's force constant by up to 0.1 eV/Å² in rutile, anatase and SrTiO₃, which is about 3% of a permittivity of 100, and 30% of one of 1,000. Equivalent axes can differ by as much. Four cases were repeated whole on finer meshes, which moved their gaps by under 1%.", "In the first 63 repeats in Quantum ESPRESSO, with other potentials, PBEsol's 1/ε differed by a median 3%. Soft crystals differed more: KTaO₃'s permittivity was about 330 here and 2,500 there, and BaO's 109 and 75.", "A doped cell is one arrangement, and not an average over them. So the arrangement, and the cell's shape, can decide the sign of a change, and of a trend with the share.", "The learned potential slightly favours polar forms. Of the first 135 cells that were searched again from another seed, two ended lower, by 1 and 4 meV per formula unit. "], "static_permittivity_normal_to_the_film": {"r²SCAN+rVV10": 148, "PBEsol": 178, "LDA": 147}, "static_permittivity_along_a_b_c": {"r²SCAN+rVV10": [143, 111, 147], "PBEsol": [144, 111, 181], "LDA": [152, 113, 143]}, "mean_static_permittivity": {"r²SCAN+rVV10": 134, "PBEsol": 145, "LDA": 136}, "principal_static_permittivities": {"r²SCAN+rVV10": [111, 142, 148], "PBEsol": [99.5, 153, 184], "LDA": [107, 143, 158]}, "optical_permittivity_along_a_b_c": {"PBEsol on the r²SCAN+rVV10 structure": [7.04, 6.83, 8.21], "PBEsol": [6.94, 6.72, 8.15], "LDA": [7.09, 6.87, 8.23]}, "normal to the film": {"static_permittivity's_numerical_range": {"r²SCAN+rVV10": [142, 154], "PBEsol": [168, 188], "LDA": [141, 154]}, "permittivity_between_fields_of_±1_MV_per_cm": {"r²SCAN+rVV10": 145, "PBEsol": 158, "LDA": 164}, "polarisation_gained_in_each_field_uC_per_cm2": {"r²SCAN+rVV10": [12.76, 12.76], "PBEsol": [13.89, 13.89], "LDA": [14.39, 14.39]}, "energy_stored_in_each_field_J_per_cm3": {"r²SCAN+rVV10": [6.36, 6.36], "PBEsol": [6.55, 6.55], "LDA": [6.86, 6.86]}}, "soft_mode_along_a_b_c_per_cm": {"r²SCAN+rVV10": [84, 84, 110], "PBEsol": [74, 74, 100], "LDA": [85, 85, 114]}, "its_share_of_the_ions'_permittivity": {"r²SCAN+rVV10": [0.25, 0.14, 0.4], "PBEsol": [0.26, 0.25, 0.5], "LDA": [0.21, 0.1, 0.37]}, "the_cell's_lowest_and_highest_optical_vibration_per_cm": {"PBEsol": [63, 807]}, "gap_eV": {"r²SCAN+rVV10": 2.26, "PBEsol": 1.9, "LDA": 1.83, "HSE06": 3.49, "dielectric-dependent hybrid": 3.15}, "dielectric-dependent_hybrid's_share_of_exact_exchange": 0.136, "space_group": {"r²SCAN+rVV10": "P-1", "PBEsol": "P-1", "LDA": "P-1"}, "a_b_c_A": {"r²SCAN+rVV10": [4.618, 4.474, 2.951], "PBEsol": [4.627, 4.472, 2.944], "LDA": [4.59, 4.44, 2.922]}, "angles_deg": {"r²SCAN+rVV10": [90.0, 90.0, 89.8], "PBEsol": [90.0, 89.8, 89.7], "LDA": [90.0, 90.0, 89.9]}, "volume_per_formula_unit_A3": {"r²SCAN+rVV10": 30.48, "PBEsol": 30.46, "LDA": 29.77}, "mean_polar_shift_of_Ti_along_a_b_c_A": {"r²SCAN+rVV10": [0.0, 0.0, 0.0], "PBEsol": [0.0, 0.0, 0.0], "LDA": [0.0, 0.0, 0.0]}, "as_a_film": {"normal_along_a_b_c": [0.54, 0.0, 0.84], "electrode's_a_c_A": {"r²SCAN+rVV10": [4.474, 3.161], "PBEsol": [4.472, 3.154], "LDA": [4.44, 3.14]}, "strain_of_a_c_that_sets_the_plane_percent": {"r²SCAN+rVV10": [-1.98, 7.33], "PBEsol": [-2.26, 7.43], "LDA": [-2.05, 7.67]}, "mean_stress_in_the_plane_GPa": {"r²SCAN+rVV10": -1.4, "PBEsol": -2.1, "LDA": -1.5}, "energy_over_the_stress-free_cell_meV_per_formula_unit": {"r²SCAN+rVV10": 5.4, "PBEsol": 7.0, "LDA": 5.2}}, "what_explains_them_in_r²SCAN+rVV10": {"by_element": {"Ti": {"mean_bond_A": 1.949, "shortest_bond_A": 1.888, "coordination": 5.9, "largest_shift_A": 0.09, "mean_PBEsol_born_charge_along_a_b_c_e": [6.24, 5.97, 7.36]}, "Ge": {"mean_bond_A": 1.902, "shortest_bond_A": 1.889, "coordination": 6.0, "largest_shift_A": 0.0, "mean_PBEsol_born_charge_along_a_b_c_e": [4.94, 4.79, 5.39]}, "O": {"largest_shift_A": 0.08, "mean_PBEsol_born_charge_along_a_b_c_e": [-3.04, -2.91, -3.56]}}, "framework's_bonds": {"ideal": 48, "lost": 0, "new": 0}, "valence_edge": {"over_the_mean_potential_at_the_oxygen_cores_eV": 122.82, "elements'_shares": {"O": 0.98}}, "conduction_edge": {"over_the_mean_potential_at_the_oxygen_cores_eV": 125.08, "elements'_shares": {"Ti": 0.91, "O": 0.06}}}, "changes": {"from": "rutile TiO₂ with 1 Ge for Ti in 8 formula units, stress-free", "1000 over the mean static permittivity": {"r²SCAN+rVV10": 0.2, "PBEsol": 0.7, "LDA": -0.1, "methods_agree_on_the_sign": "too close to tell"}, "the gap, in eV": {"r²SCAN+rVV10": 0.03, "PBEsol": 0.03, "LDA": 0.03, "HSE06": 0.03, "dielectric-dependent hybrid": 0.02, "methods_agree_on_the_sign": "too close to tell"}}, "a_further_search": "A search three times as long as the first, from another seed, ended no more than 0.5 meV per formula unit lower in PBEsol.", "r²SCAN+rVV10_structure": {"cell_A": [[4.621, 4.482, -0.216], [4.606, -4.466, -0.213], [-4.891, -0.008, -5.681]], "fractional_positions": {"Ti": "0.3608 0.8754 0.7494; 0.8892 0.3746 0.7506; 0.2586 0.2502 0.4999; 0.6250 0.1250 0.2500; 0.9914 0.9998 0.0001; 0.7398 0.7491 0.4983; 0.5102 0.5009 0.0017", "Ge": "0.1250 0.6250 0.2500", "O": "0.3823 0.1797 0.7505; 0.3673 0.5709 0.7506; 0.0516 0.7530 0.4906; 0.4385 0.7381 0.4910; 0.1181 0.3246 0.2501; 0.1319 0.9254 0.2499; 0.1984 0.4970 0.0094; 0.8677 0.0703 0.7495; 0.8827 0.6791 0.7494; 0.5574 0.2592 0.5031; 0.9472 0.2424 0.5006; 0.6332 0.4279 0.2499; 0.3028 0.0076 0.9994; 0.6926 0.9908 0.9969; 0.6168 0.8221 0.2501; 0.8115 0.5119 0.0090"}}, "run_times": ["a search with the learned potential PET-MAD, 4 runs (12 to 24 atoms): 35 to 137 s each on 16 vCPUs (AMD EPYC, Intel Xeon).", "PBEsol relaxation in VASP, 11 runs (12 to 24 atoms): 243 to 492 s each on 16 vCPUs (AMD EPYC).", "PBEsol forces on displaced atoms in VASP, 10 runs (24 atoms): 914 to 1,979 s each on 16 vCPUs (AMD EPYC, Intel Xeon).", "r²SCAN+rVV10 relaxation in VASP, 5 runs (12 to 24 atoms): 629 to 2,184 s each on 16 vCPUs (AMD EPYC).", "PBEsol permittivity and Born charges by perturbation theory in VASP, 3 runs (24 atoms): 1,101 to 1,352 s each on 16 vCPUs (AMD EPYC).", "r²SCAN+rVV10 forces on displaced atoms in VASP, 9 runs (24 atoms): 377 to 1,144 s each on 16 vCPUs (AMD EPYC, Intel Xeon).", "r²SCAN+rVV10 forces on a crystal that slides across the grid in VASP, 2 runs (24 atoms): 386 to 567 s each on 16 vCPUs (AMD EPYC).", "r²SCAN+rVV10 relaxation under constant forces in VASP, 2 runs (24 atoms): 1,071 to 1,571 s each on 16 vCPUs (AMD EPYC).", "r²SCAN+rVV10 levels on a fine mesh in VASP (24 atoms): 427 s on 16 vCPUs (AMD EPYC).", "PBEsol relaxation under constant forces in VASP (24 atoms): 275 s on 16 vCPUs (AMD EPYC).", "PBEsol levels on a fine mesh in VASP, 3 runs (24 atoms): 235 to 403 s each on 16 vCPUs (AMD EPYC).", "LDA relaxation in VASP, 3 runs (12 to 24 atoms): 361 to 499 s each on 16 vCPUs (AMD EPYC).", "LDA forces on displaced atoms in VASP, 5 runs (24 atoms): 293 to 752 s each on 16 vCPUs (AMD EPYC).", "LDA permittivity and Born charges by perturbation theory in VASP (24 atoms): 1,074 s on 16 vCPUs (Intel Xeon).", "LDA relaxation under constant forces in VASP (24 atoms): 746 s on 16 vCPUs (AMD EPYC).", "LDA levels on a fine mesh in VASP (24 atoms): 156 s on 16 vCPUs (Intel Xeon).", "HSE06 single point in VASP, 2 runs (24 atoms): 470 to 640 s each on 32 vCPUs (AMD EPYC, Intel Xeon).", "dielectric-dependent hybrid single point in VASP (24 atoms): 1,568 s on 32 vCPUs (Intel Xeon)."]}